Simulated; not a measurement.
{"formula": "ZnSiN2", "space_group": "Pna2_1", "property": "infrared spectrum", "method": {"name": "r²SCAN, from the harmonic vibrations at Γ and the Born charges", "program": "dft", "known_error": "In our tests of r²SCAN on 200 measured infrared and Raman lines of 41 crystals, half of the frequencies were within 1.6% and nine in ten within 7%, soft ones worst, but no intensity was compared with a measurement."}, "notes": ["By symmetry, the optical modes are 12A2, seen in Raman spectra alone; and 11A1 + 11B1 + 11B2, seen in both Raman and infrared spectra.", "The lines are at their harmonic, transverse frequencies. Stability away from Γ wasn't calculated. Only some are described one by one, mostly the strongest. Intensities are areas, averaged over directions and for a mole of the formula as it's written. A relative one has the largest as 100. Brackets give the direction of the field that is absorbed. Only the main shares of the kinetic energy are given. A line with no motion named may still stretch bonds.", "The remaining notes are on the crystal's structure and ground state.", "The gap in r²SCAN is typically 20 to 30% too narrow, by our tests."], "caution": "Some of these results are doubtful; see the notes after them.", "values": {"infrared_active_lines": 33, "strongest_line_cm-1": 702, "its_intensity_km_per_mol": 536, "total_intensity_km_per_mol": 4161, "highest_polar_longitudinal_frequency_cm-1": 1022, "lines": [{"frequency_cm-1": 145, "symmetry": "A1 (∥ c)", "relative_intensity": 0, "raman_active": true, "kinetic_energy": "Zn 93%"}, {"frequency_cm-1": 540, "symmetry": "A1 (∥ c)", "relative_intensity": 54, "raman_active": true, "kinetic_energy": "N 68%, Si 31%"}, {"frequency_cm-1": 583, "symmetry": "B1 (∥ a)", "relative_intensity": 79, "raman_active": true, "kinetic_energy": "N 72%, Si 27%"}, {"frequency_cm-1": 702, "symmetry": "A1 (∥ c)", "relative_intensity": 100, "raman_active": true, "kinetic_energy": "N 51%, Si 49%", "motion": "stretches Si–N"}, {"frequency_cm-1": 718, "symmetry": "B2 (∥ b)", "relative_intensity": 47, "raman_active": true, "kinetic_energy": "N 59%, Si 41%", "motion": "stretches Si–N"}, {"frequency_cm-1": 730, "symmetry": "B2 (∥ b)", "relative_intensity": 83, "raman_active": true, "kinetic_energy": "N 59%, Si 41%", "motion": "stretches Si–N"}, {"frequency_cm-1": 880, "symmetry": "B1 (∥ a)", "relative_intensity": 100, "raman_active": true, "kinetic_energy": "N 80%, Si 20%", "motion": "stretches Si–N"}, {"frequency_cm-1": 885, "symmetry": "B2 (∥ b)", "relative_intensity": 61, "raman_active": true, "kinetic_energy": "N 85%, Si 15%", "motion": "stretches Si–N"}, {"frequency_cm-1": 912, "symmetry": "A1 (∥ c)", "relative_intensity": 93, "raman_active": true, "kinetic_energy": "N 81%, Si 19%", "motion": "stretches Si–N"}, {"frequency_cm-1": 946, "symmetry": "B1 (∥ a)", "relative_intensity": 24, "raman_active": true, "kinetic_energy": "N 82%, Si 17%", "motion": "stretches Si–N"}], "all_absorbing_lines_cm-1": [145, 154, 181, 181, 182, 194, 252, 267, 289, 303, 387, 440, 457, 482, 488, 509, 523, 540, 542, 583, 623, 648, 685, 702, 718, 730, 778, 872, 880, 885, 907, 912, 946], "their_relative_intensities": [0, 0, 0, 0, 0, 0, 10, 16, 15, 0, 0, 6, 0, 1, 1, 21, 15, 54, 4, 79, 2, 5, 19, 100, 47, 83, 0, 0, 100, 61, 18, 93, 24]}, "structure": {"cell": {"a": 5.235, "b": 6.254, "c": 5.022}, "sites": [["Zn", "4a", 0.0837, 0.1245, 0], ["Si", "4a", 0.0727, 0.6251, 0.0009], ["N", "4a", 0.0555, 0.5988, 0.3468], ["N", "4a", 0.1077, 0.1519, 0.4055]], "relaxed_in": "r²SCAN", "starting_structure": "a calculated one from the Materials Project"}, "ground_state": {"method": "r²SCAN", "program": "dft", "energy_above_hull_meV_per_atom": 0, "magnetic_order": "none"}, "notes_on_the_results": {"notes": ["The second strongest line, at 880 cm⁻¹, is 100% as strong as the strongest, so a small error could make them change places.", "The Born charges, as means over directions and each element's atoms, are 1.98 for Zn, 3.23 for Si and −2.60 for N."]}, "run_times": {"this_property": ["r²SCAN DFPT Γ-point phonons, permittivity and Born charges with their ground state (16 atoms, 72 k-points, 288-point k-mesh for the field's response in a reduced basis): 5.5 min on 16 vCPUs (AMD EPYC)."]}}